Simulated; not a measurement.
{"formula": "Ca2MgGe2", "space_group": "P4/mbm", "property": "a calculation that gave no result", "of": {"calculation": "magnetocrystalline anisotropy", "settings": {"functional": "r2SCAN", "self-consistent": false}}, "method": {"name": "magnetocrystalline anisotropy, for the crystal as relaxed in r²SCAN", "program": "dft"}, "caution": "The crystal's structure or ground state is in some doubt; see the notes after the results.", "structure": {"cell": {"a": 7.281, "c": 4.535}, "sites": [["Ca", "4g", 0.1718, 0.6718, 0], ["Mg", "2b", 0, 0, 0.5], ["Ge", "4h", 0.3762, 0.8762, 0.5]], "relaxed_in": "r²SCAN", "starting_structure": "a calculated one from the Alexandria database"}, "ground_state": {"method": "r²SCAN", "program": "dft", "energy_above_hull_meV_per_atom": 88, "magnetic_order": "ferromagnetic"}, "notes_on_the_results": {"notes": ["The anisotropy is not settled, since the spins' response to spin–orbit coupling could not be solved.", "The remaining notes are on the crystal's structure and ground state.", "DFT often gives a metal weak moments that the real one lacks, so this one's may not be real."]}, "run_times": {"this_calculation": ["r²SCAN single point with force-theorem magnetic anisotropy, stopped by an error (10 atoms, 200 k-points, spin-polarised): 31 s on 16 vCPUs (Intel Xeon)."]}}